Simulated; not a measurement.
{"formula": "U2Am3O10", "space_group": "C2/m", "property": "orbital make-up of the electronic states", "method": {"name": "r²SCAN+U (U = 1 eV on uranium), with Löwdin's projections of the states", "program": "dft", "known_error": "We haven't tested it with a U on an f shell, and without a U another choice of orbitals often changes a share by 10 to 60% of itself, and typically moves a centre by 0.1 eV, or by 0.3 for an early metal's d and 0.7 for a metal's p."}, "notes": ["The DFT code projects the states on free atoms' orbitals, made orthogonal by Löwdin's method, and our own script averages over energy, so counts and shares are approximate.", "A shell's centre is the mean energy of the middle 80% of its filled states, over all its element's atoms, and its marks are the means around their 10% and 90% points. Its count includes its share of the bonds, so a formally empty shell has one too.", "What a shell has below the lowest energy that is counted, as in the 2s bands of N, O and F, is left out, so its count can be short.", "Energies are from the Fermi level, and states are counted down to −12 eV. A shell may have gaps between its marks, so its centre is a mean and needn't be a level. Weight in a distant band can pull a mark far out, and the centre too.", "The U lowers the filled states of the shell that it acts on and raises the empty ones, so these figures depend on its size.", "In reality the 5f states of U and Am are much changed by spin–orbit coupling and by correlation, which are left out, so their figures are only a rough guide.", "Densities of states are of both spins, and are converged to about 5%, except beside narrow peaks and in dips. Those at the Fermi level are averaged over about 0.1 eV, so beside a steep edge they take in its tail.", "The rest of the states lies in shells that aren't named, such as most elements' outer s, or in no orbital, as between the atoms. Most metals' empty p shells aren't projected on, so their neighbours' counts and shares take in part of that weight.", "The d shells of U and Am are wide enough to take in part of the neighbours' states, so their weight in the filled states and at the Fermi level can be too high.", "The remaining notes are on the crystal's structure and ground state.", "Nearly all the compounds of Am from which the hull is built are copies of like elements' compounds, so a missing competing phase is likelier than usual.", "A partly filled 5f shell has several states in r²SCAN, and a calculation can end in one that is up to 0.1 eV per atom above the lowest, with another gap and another ranking of the magnetic orders. In our tests against measurement, r²SCAN bound trivalent americium too weakly, by about 0.8 eV for each Am atom, and tetravalent by 0.4. So it can make americium divalent where it really isn't.", "The ground state's moments on uranium and americium are the spins alone, without the orbital moments that spin–orbit coupling brings. The real moments on uranium and americium, and their order, may be quite different, or they may vanish.", "r²SCAN+U can choose the wrong magnetic order, or give one to a crystal that really has none."], "caution": "The crystal's structure or ground state is in some doubt; see the notes after the results.", "values": {"filled_shells": {"U 6d": {"electrons_per_atom": 1.5, "centre_eV": -5.16, "lower_mark_eV": -6.0, "upper_mark_eV": -3.5}, "U 5f": {"electrons_per_atom": 2.5, "centre_eV": -2.49, "lower_mark_eV": -4.6, "upper_mark_eV": -0.4}, "Am 6d": {"electrons_per_atom": 1.2, "centre_eV": -4.65, "lower_mark_eV": -5.8, "upper_mark_eV": -3.0}, "Am 5f": {"electrons_per_atom": 6.1, "centre_eV": -0.97, "lower_mark_eV": -3.1, "upper_mark_eV": -0.2}, "O 2p": {"electrons_per_atom": 4.6, "centre_eV": -3.95, "lower_mark_eV": -5.6, "upper_mark_eV": -2.5}}, "states_at_the_fermi_level_per_eV_per_atom": 0.44, "mean_states_per_eV_per_atom_in_ranges_from_the_fermi_level": {"−1.5 to 0 eV": 0.84, "−0.3 to 0 eV": 0.93, "0 to 0.3 eV": 0.22, "0 to 1.5 eV": 0.44}, "shares_at_the_fermi_level_percent": {"Am 5f": 66, "O 2p": 17, "U 5f": 15, "Am 6d": 1, "U 6d": 1, "the rest": 2}, "states_at_the_fermi_level_per_eV_per_atom_of_its_element": {"U 6d": 0.019, "U 5f": 0.48, "Am 6d": 0.014, "Am 5f": 1.46, "O 2p": 0.11}}, "structure": {"cell": {"a": 11.914, "b": 5.408, "c": 8.463, "beta": 133.2}, "sites": [["U", "4i", 0.1979, 0, 0.7969], ["Am", "2a", 0, 0, 0], ["Am", "4i", 0.3993, 0, 0.5971], ["O", "4h", 0, 0.2346, 0.5], ["O", "8j", 0.1046, 0.249, 0.8931], ["O", "8j", 0.2042, 0.2574, 0.2911]], "relaxed_in": "r²SCAN+U (U = 1 eV on uranium)", "starting_structure": "a guess, made by putting other elements into another crystal's structure, with its cell estimated from like compounds, by learned potentials and a fit to DFT's volumes"}, "ground_state": {"method": "r²SCAN+U", "program": "dft", "energy_above_hull_meV_per_atom": 8, "magnetic_order": "ferromagnetic"}, "notes_on_the_results": {"notes": ["Within 1.5 eV of the Fermi level the density of states, per eV and atom and averaged over about 0.1 eV, is highest (1.97) at −1.05 eV. It stays above half of that from −1.23 to −0.88 eV. Unaveraged, it is under 0.002, as in a gap or a very light band, from about +0.33 to +0.68 eV.", "The remaining notes are on the crystal's structure and ground state.", "The electrons with a U may settle in several states, and this is the lowest that a search found in this cell.", "r²SCAN puts the filled 5f levels of americium too high and the empty ones too low, which can close a gap, and then makes its magnetic order unreliable. Such salts are usually insulators, so the real crystal may well have a gap."]}, "run_times": {"this_property": ["r²SCAN+U single point with density of states (15 atoms, 8×8×8 k-mesh, 14×14×14 k-mesh for the density of states, spin-polarised): 2.4 min on 16 vCPUs (AMD EPYC)."]}}